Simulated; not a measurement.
{"formula": "HfTiGa2", "space_group": "I4_1md", "property": "Bader charges", "method": {"name": "r²SCAN, with Bader's analysis of the density", "program": "our DFT code", "known_error": "In our tests on over 100 crystals, our DFT code's and VASP's mean charges of an element differed by 0.01 e in the median, and by about 0.3 e at most, in perchlorates, where our DFT code's match a calculation with all the electrons."}, "notes": ["Sites are numbered by element in the order of the structure's list, and are given only where an element's atoms differ by 0.05 e or more.", "A Bader charge is not an oxidation state: in a salt it's usually smaller, and in an alloy it also counts how the atoms share the space.", "Our own script averages the atoms' charges, and gives any maximum of the density on a bond between two like atoms of a non-metal or metalloid to those atoms.", "Electrons between the atoms, as in an electride, count as an atom's unless the density has a maximum there.", "The values leave out spin–orbit coupling."], "caution": "The crystal's structure or ground state is in some doubt; see the notes after the results.", "structure": {"cell": {"a": 3.764, "c": 19.77}, "sites": [["Hf", "4a", 0, 0, 0], ["Ti", "4a", 0, 0, 0.3934], ["Ga", "4a", 0, 0, 0.5315], ["Ga", "4a", 0, 0, 0.8638]], "relaxed_in": "r²SCAN", "starting_structure": "a calculated one from the Open Quantum Materials Database"}, "values": {"mean_charges_e": {"Hf": 1.37, "Ti": 1.24, "Ga": -1.31}, "charges_of_unlike_sites_e": {"Ga1": -1.36, "Ga2": -1.26}, "mean_basin_volumes_Å3": {"Hf": 15.8, "Ti": 12.4, "Ga": 20.9}}, "ground_state": {"method": "r²SCAN", "program": "our DFT code", "energy_above_hull_meV_per_atom": 42, "magnetic_order": "antiferromagnetic"}, "notes_on_the_results": {"notes": ["The remaining notes are on the crystal's structure and ground state.", "Only some starts reach its moments, and DFT often gives such a metal moments that the real one lacks, so this one's may not be real."]}, "run_times": {"this_property": ["Our DFT code, r²SCAN single point with Bader charges (16 atoms, 400 k-points, spin-polarised): 6.1 min on 16 vCPUs (AMD EPYC)."]}}